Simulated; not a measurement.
{"formula": "Hf3Pt12Au", "space_group": "P4/mmm", "property": "Mössbauer parameters", "of": {"nucleus": "197Au"}, "method": {"name": "r²SCAN", "program": "dft", "known_error": "In our tests on ten salts, and no alloy, its splittings missed the measured ones by 0.4 mm/s on average, and by as much where they were small."}, "notes": ["The parameters are for atoms at rest. They are calculated with harder PAW data than usual. Velocities are for the γ ray of 77.3 keV.", "Spin–orbit coupling is left out, which can move the gradients at and beside Hf, Pt and Au. In our tests it moved some heavy elements' by next to nothing, and Bi's in Bi₂Se₃ by over half."], "caution": "Some of these results are doubtful; see the notes after them.", "structure": {"cell": {"a": 3.997, "c": 16.051}, "sites": [["Hf", "1a", 0, 0, 0], ["Hf", "2g", 0, 0, 0.254], ["Pt", "1c", 0.5, 0.5, 0], ["Pt", "1d", 0.5, 0.5, 0.5], ["Pt", "2h", 0.5, 0.5, 0.2479], ["Pt", "4i", 0, 0.5, 0.1241], ["Pt", "4i", 0, 0.5, 0.3714], ["Au", "1b", 0, 0, 0.5]], "relaxed_in": "r²SCAN", "starting_structure": "a guess, made by putting other elements into another crystal's structure, and relaxing or resizing it with learned potentials"}, "values": {"sites": {"Au": {"isomer_shift_mm_per_s": null, "quadrupole_splitting_mm_per_s": null}}}, "ground_state": {"method": "r²SCAN", "program": "dft", "energy_above_hull_meV_per_atom": 6, "magnetic_order": "none"}, "notes_on_the_results": {"notes": ["At Au the isomer shift comes out as +0.23 mm/s.", "At Au the quadrupole splitting comes out as 0.50 mm/s in size. That isn't given as a value, since a coarser mesh of k-points changes it by 0.14 mm/s.", "The isomer shift is against a source in Pt, from the density at the nucleus by a straight line that is fitted to the measured shifts of 12 sites. It misses those by nearly a fifth of their range, so the shift isn't given as a value."]}, "run_times": {"this_property": ["r²SCAN single point with electric field gradients (16 atoms, 726 k-points, 800 eV cutoff): 89 s on 16 vCPUs (Intel Xeon).", "r²SCAN single point with electric field gradients (16 atoms, 324 k-points, 800 eV cutoff): 4.7 min on 4 vCPUs (Intel Xeon).", "Together these used 43 vCPU-minutes."]}}